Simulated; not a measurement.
{"formula": "DyYGeCl2", "space_group": "P3m1", "property": "band gap", "method": {"name": "HSE06, without phonons or spin–orbit coupling", "program": "our DFT code", "known_error": "In our tests on six semiconductors with 4f electrons in the core, HSE06's gap was narrower than the measured one, mostly an edge of absorption, by 0.35 eV on average and by up to 0.6."}, "notes": ["Real 4f levels can lie within the gap, and absorb light below it.", "The remaining notes are on the crystal's structure and ground state.", "Dy is calculated as trivalent, with its 4f electrons held in the core, so their moment and levels are left out. Its PAW file is pslibrary's, regenerated with an added f projector that was set by agreement with VASP.", "Dy is really divalent in salts such as its diiodide, but is held trivalent here. So this crystal may really lie above a mixture that holds Dy²⁺."], "values": {"band_gap_eV": 0.4, "gap_type": "indirect", "valence_top_at": "Γ", "conduction_bottom_at": "M", "least_direct_gap_eV": 0.94, "least_direct_gap_at": "M"}, "structure": {"cell": {"a": 4.061, "c": 9.123}, "sites": [["Dy", "1a", 0, 0, 0], ["Y", "1b", "1/3", "2/3", 0.3522], ["Ge", "1c", "2/3", "1/3", 0.1754], ["Cl", "1a", 0, 0, 0.5222], ["Cl", "1b", "1/3", "2/3", 0.8311]], "relaxed_in": "r²SCAN+rVV10", "starting_structure": "a calculated one from the Open Quantum Materials Database"}, "ground_state": {"method": "r²SCAN+rVV10", "program": "our DFT code", "energy_above_hull_meV_per_atom": 0, "band_gap_eV": 0.2, "magnetic_order_without_4f_moments": "none"}, "run_times": {"this_property": ["Our DFT code, HSE06 single point with band energies, 2 runs (5 atoms, 144 k-points): 72 s (bands at 6 k-points) and 91 s (bands at 2 k-points) on 16 vCPUs (Intel Xeon)."]}}